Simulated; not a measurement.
{"formula": "Ba3Ag3Al8", "space_group": "Immm", "property": "plasma frequency and Fermi velocity", "method": {"name": "r²SCAN", "program": "The DFT code and BoltzTraP2 26.3.1", "known_error": "In our tests on 28 metals, its plasma frequencies missed the measured ones by 13% in the median and were mostly too high, most of all in the magnets Fe and FeSn, at 1.7 and 2.6 times the measured."}, "notes": ["BoltzTraP2 interpolated the bands from 2106 irreducible k-points. The sums over the Fermi surface are at 300 K, without spin–orbit coupling. The plasma frequency is Drude's, unscreened. All electrons are taken to have one mean free path λ, which isn't calculated. Correlations that make electrons heavier are left out."], "structure": {"cell": {"a": 4.459, "b": 11.972, "c": 12.932}, "sites": [["Ba", "2a", 0, 0, 0], ["Ba", "4i", 0, 0, 0.2958], ["Ag", "2d", 0.5, 0, 0.5], ["Ag", "4h", 0, 0.2317, 0.5], ["Al", "8l", 0, 0.3013, 0.1075], ["Al", "8l", 0, 0.3094, 0.3122]], "relaxed_in": "r²SCAN", "starting_structure": "a calculated one from the Alexandria database"}, "values": {"plasma_frequency_eV": 2.98, "rms_fermi_velocity_1e5_m_per_s": 5.2, "resistivity_times_mean_free_path_1e-16_ohm_m2": 30.2, "lowest_plasma_frequency_eV": 2.86, "highest_plasma_frequency_eV": 3.14, "resistivity_times_mean_free_path_along_best_axis_1e-16_ohm_m2": 26.4, "resistivity_times_mean_free_path_along_worst_axis_1e-16_ohm_m2": 33.7}, "ground_state": {"method": "r²SCAN", "program": "dft", "energy_above_hull_meV_per_atom": 79, "magnetic_order": "none"}, "notes_on_the_results": {"notes": ["The plasma frequency is 3.14 eV along c, 2.93 along a and 2.86 along b, with a root mean square of 2.98. On their own k-mesh, these sums have 0.31 states per eV and atom at the Fermi level.", "The resistivity times λ is 26.4 × 10⁻¹⁶ Ω m² along c, 31.6 along a and 33.7 along b, with a harmonic mean of 30.2."]}, "run_times": {"this_property": ["r²SCAN single point with band energies, 10 runs (14 atoms, 135 k-points): from 14 s (bands at 114 k-points) to 57 s (bands at 1,053 k-points) on 16 vCPUs (Intel Xeon), summing to 5.2 min.", "BoltzTraP2, band interpolation and Boltzmann transport, 5 runs (14 atoms, 6 bands): from 2 s (44 irreducible k-points) to 25 s (2,106 irreducible k-points) on 4 vCPUs (AMD EPYC), summing to 36 s.", "Together these used 86 vCPU-minutes."]}}